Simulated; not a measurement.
{"property": "core-level binding energies and their shifts (XPS)", "surface": "bare Cu(100)", "series": ["Core levels after adsorption of compounds of Ru on bare Cu(100), changing the ligands"], "slab": "The slab was cut from the bulk crystal, with 4 atomic layers. The lowest 2 are held at the bulk's places. Here its cell has 64 Cu, Ru, 14 C and 18 H in all, on 1.01 nm², which makes 0.99 of the added species per nm².", "definition": "A binding energy is the energy that takes one electron out of that atom's core shell, with the other electrons relaxed and the nuclei held, as in the main line of an X-ray photoelectron spectrum (XPS). It counts from the Fermi level. For a shift from a gas, the clean face's work function is added. A shift is this line less the other, so that a positive one is a higher binding energy. Its initial-state part is the change in the depth of the shell's Kohn–Sham level without a hole, and its final-state part is the rest, which is negative where the hole is better screened. Satellites, multiplets and vibrations are left out.", "method": "Plane-wave PAW DFT in VASP 6.6.1, in r²SCAN, RPBE and PBEsol, all on that one structure, with a cutoff of 450 eV, real-space projectors, Gaussian smearing of 0.15 eV, a shifted 4×4 mesh, and the Coulomb kernel cut off across the vacuum. The PAW files are Cu, Ru, C and H. Each energy is the difference of two self-consistent total energies, with and without the hole (ΔSCF). The hole is spherical and has no spin, and the rest of the core is frozen. The runs have no spin. The electron goes to the Fermi level. Our own classical correction, for a charge and its mirror image with the calculated dipole, takes out the repulsion of the hole's periodic images. Charges are Bader's, from critic2, and count the hole's own. They're only a rough guide to a shift, since a hole makes its atom's basin swell, and the border between two atoms of one element moves easily. So a species' gain of Bader electrons overstates what the hole draws from the slab, most of all where its atom is bonded to the surface. A bond here is a distance within about 0.4 Å of the sum of two covalent radii.", "scale": "The calculation gives only differences, so each functional is made to match one measured line of each element, which no shift depends on: Ru 3d5/2 at 280 eV from the Fermi level in ruthenium (as given by the X-Ray Data Booklet); C 1s at 290.84 eV in CH4 gas (as given by Wang and Chong, 2025); Cu 2p3/2 at 932.7 eV from the Fermi level in copper (as given by the X-Ray Data Booklet).", "known_errors": "Our lab check was on faces of metals, clean and with atoms or small molecules. r²SCAN missed 19 measured shifts of the substrate's own top atoms by 0.07 eV on average, or 20% of their mean size (RPBE by 0.06 eV and PBEsol by 0.06 eV), and by 0.1 at most, and had the right sign in 15 of the 15 of 0.2 eV or more. It missed 34 binding energies by 0.20 eV on average, or 0.05% (RPBE by 0.26 eV and PBEsol by 0.27 eV), and by 0.7 at most. In a change of those from one species or surface to another it missed by 0.29 eV, or 23% of the changes' mean size. That met our own marks. It had no case like this one, with such a species on this sort of substrate, so these values' errors may be larger. A transition metal's own line in a compound is less sure: r²SCAN missed 6 measured shifts of Ti, Cr, Fe and Co between gases by 0.45 eV on average, or 18% (HSE06 by 0.30 eV). The scale of Ru is set in a metallic crystal, and carries over to other materials less well. On such scales r²SCAN's binding energies of gases were off from measurements by -0.1 to +0.1 eV for Sn, -1.2 to -0.3 eV for Ti, -1.1 to -0.3 eV for Cr, +0.3 to +0.4 eV for Fe and +0.2 to +0.9 eV for Co (at most 0.3%), and no other element was tested. A distance between such a line and another element's has that error too, and shifts between like compounds should be surer. On the molecules by which we chose the PAW files, r²SCAN's shifts differed on average from those of all-electron PySCF, whose whole core relaxes, by 0.34 eV for Ru (5%; 3 molecules; 0.07 eV in the final-state part alone), 0.05 eV for C (1%; 10 molecules; 0.03 eV in the final-state part alone) and 0.09 eV for Cu (16%; 3 molecules; 0.10 eV in the final-state part alone). In tests on Al, Cu or Ru, a line moved by 0.02 eV on average and 0.07 at most with the holes twice as far apart, at the same coverage (6 holes, in PBEsol); by 0.01 eV on average and 0.02 at most with a finer k-mesh (6 holes, in PBEsol); by 0.04 eV on average and 0.14 at most with a cutoff of 600 eV and exact projectors (6 holes, in r²SCAN). At the top of a tall species the holes' distance moved one by 0.11 eV. No thicker slab of a metal was tested. No shift of a surface species from a free molecule was checked against measurements, and such a one also has the error of the face's vacuum level. The lines are for this coverage, and include the field of the species in the other cells. In three PBEsol tests outside metals, a quarter of the coverage moved a line by 0.14 to 0.37 eV, or 14 to 27% of the species' change to the vacuum level. A line also depends on its structure: bonds 0.02 Å shorter moved one molecule's Hf 4f by 0.22 eV.", "doubts_on_the_structure": ["It counts as whole, but has 4 Ru–C bonds stretched by over 18%, and so has gone part of the way to a reaction."], "substrate": {"about": "Its own lines are of a hole in a supercell of 64 atoms of the bulk crystal, at the slab's calculated lattice. The scales' crystals have lattices of their own, so even a pure metal's line can differ a little from the one that sets its scale.", "binding_energy_eV": {"Cu 2p3/2": {"r²SCAN": 932.8, "RPBE": 932.81, "PBEsol": 932.81}}, "clean_face's_work_function_eV": {"r²SCAN": 4.59, "RPBE": 4.37, "PBEsol": 4.68}, "work_function_with_the_species_in_r²SCAN_eV": 3.25}, "lines": [{"line": "Ru 3d5/2", "atom": "Ru1", "which_is": "Ru in Ru(EtCp)2, bonded to H and 6 C, and to 4 Cu of the surface", "atoms_like_it_with_itself": 1, "bond_lengths_ang": {"H": [1.86], "C": [2.18, 2.18, 2.18, 2.19, 2.22, 2.53], "surface Cu": [2.57, 2.58, 2.59, 2.61]}, "height_over_the_clean_face's_outermost_heavy_atom_ang": 1.9, "binding_energy_eV": {"r²SCAN": 279.65, "RPBE": 279.61, "PBEsol": 279.6}, "shifts": [{"from": "free Ru(EtCp)2's Ru bonded to 10 C", "eV": {"r²SCAN": -1.25, "RPBE": -1.38, "PBEsol": -1.14}, "initial-state_part_in_r²SCAN_eV": 1.66, "final-state_part_in_r²SCAN_eV": -2.91}], "in_r²SCAN": {"bader_charge_without_and_with_the_hole_e": [0.26, -0.04], "species'_gain_of_bader_electrons_with_the_hole": 1.12, "correction_for_the_hole's_images_already_included_eV": 0.0}}, {"line": "C 1s", "atom": "C2", "which_is": "C in Ru(EtCp)2, bonded to H, 2 C and Ru, and to Cu of the surface", "atoms_like_it_with_itself": 1, "bond_lengths_ang": {"H": [1.14], "C": [1.45, 1.45], "Ru": [2.53], "surface Cu": [2.07]}, "height_over_the_clean_face's_outermost_heavy_atom_ang": 2.0, "binding_energy_eV": {"r²SCAN": 284.38, "RPBE": 284.39, "PBEsol": 284.5}, "shifts": [{"from": "free Ru(EtCp)2's C bonded to H, 2 C and Ru (the one at 289.87 eV in r²SCAN, 1.43, 1.43 and 2.18 Å from its heavy neighbours)", "eV": {"r²SCAN": -0.9, "RPBE": -1.03, "PBEsol": -0.82}, "initial-state_part_in_r²SCAN_eV": 1.61, "final-state_part_in_r²SCAN_eV": -2.51}], "in_r²SCAN": {"bader_charge_without_and_with_the_hole_e": [-0.17, -1.16], "species'_gain_of_bader_electrons_with_the_hole": 0.85, "correction_for_the_hole's_images_already_included_eV": 0.0}}, {"line": "C 1s", "atom": "C3", "which_is": "C in Ru(EtCp)2, bonded to H and 2 C, and to Cu of the surface", "atoms_like_it_with_itself": 3, "bond_lengths_ang": {"H": [1.08], "C": [1.43, 1.43], "surface Cu": [2.23]}, "height_over_the_clean_face's_outermost_heavy_atom_ang": 2.2, "binding_energy_eV": {"r²SCAN": 284.28, "RPBE": 284.27, "PBEsol": 284.33}, "shifts": [{"from": "free Ru(EtCp)2's C bonded to H, 2 C and Ru (the mean of 3 such atoms, at 289.80 eV in r²SCAN, which lie from 289.76 to 289.87)", "eV": {"r²SCAN": -0.93, "RPBE": -1.09, "PBEsol": -0.92}, "initial-state_part_in_r²SCAN_eV": 1.31, "final-state_part_in_r²SCAN_eV": -2.24}], "in_r²SCAN": {"bader_charge_without_and_with_the_hole_e": [-0.21, -1.28], "species'_gain_of_bader_electrons_with_the_hole": 0.74, "range_of_the_like_atoms'_initial-state_shifts_from_this_one_eV": [-0.07, 0.08], "correction_for_the_hole's_images_already_included_eV": -0.01}}, {"line": "C 1s", "atom": "C4", "which_is": "C in Ru(EtCp)2, bonded to H, 2 C and Ru", "atoms_like_it_with_itself": 4, "bond_lengths_ang": {"H": [1.08], "C": [1.42, 1.44], "Ru": [2.18]}, "height_over_the_clean_face's_outermost_heavy_atom_ang": 4.0, "doubt": "The hole draws much of an electron from the slab, although it lies over 4 Å above the surface. That state may be weak in a spectrum, whose main line would then lie higher.", "binding_energy_eV": {"r²SCAN": 284.87, "RPBE": 284.83, "PBEsol": 284.9}, "shifts": [{"from": "free Ru(EtCp)2's C bonded to H, 2 C and Ru (the one at 289.76 eV in r²SCAN, 1.43, 1.43 and 2.18 Å from its heavy neighbours)", "eV": {"r²SCAN": -0.3, "RPBE": -0.48, "PBEsol": -0.31}, "initial-state_part_in_r²SCAN_eV": 1.8, "final-state_part_in_r²SCAN_eV": -2.1}], "in_r²SCAN": {"bader_charge_without_and_with_the_hole_e": [-0.03, -1.25], "species'_gain_of_bader_electrons_with_the_hole": 0.89, "correction_for_the_hole's_images_already_included_eV": -0.03}}, {"line": "C 1s", "atom": "C5", "which_is": "C in Ru(EtCp)2, bonded to 3 C and Ru", "atoms_like_it_with_itself": 1, "bond_lengths_ang": {"C": [1.42, 1.44, 1.49], "Ru": [2.22]}, "height_over_the_clean_face's_outermost_heavy_atom_ang": 3.3, "binding_energy_eV": {"r²SCAN": 284.92, "RPBE": 284.87, "PBEsol": 284.98}, "shifts": [{"from": "free Ru(EtCp)2's C bonded to 3 C and Ru", "eV": {"r²SCAN": -0.45, "RPBE": -0.64, "PBEsol": -0.47}, "initial-state_part_in_r²SCAN_eV": 1.75, "final-state_part_in_r²SCAN_eV": -2.2}], "in_r²SCAN": {"bader_charge_without_and_with_the_hole_e": [-0.14, -1.19], "species'_gain_of_bader_electrons_with_the_hole": 0.86, "correction_for_the_hole's_images_already_included_eV": -0.01}}, {"line": "C 1s", "atom": "C6", "which_is": "C in Ru(EtCp)2, bonded to 3 C", "atoms_like_it_with_itself": 1, "bond_lengths_ang": {"C": [1.42, 1.43, 1.5]}, "height_over_the_clean_face's_outermost_heavy_atom_ang": 2.3, "binding_energy_eV": {"r²SCAN": 284.53, "RPBE": 284.5, "PBEsol": 284.6}, "shifts": [{"from": "free Ru(EtCp)2's C bonded to 3 C and Ru", "eV": {"r²SCAN": -0.83, "RPBE": -1.01, "PBEsol": -0.84}, "initial-state_part_in_r²SCAN_eV": 1.46, "final-state_part_in_r²SCAN_eV": -2.29}], "in_r²SCAN": {"bader_charge_without_and_with_the_hole_e": [-0.03, -1.22], "species'_gain_of_bader_electrons_with_the_hole": 0.76, "correction_for_the_hole's_images_already_included_eV": -0.01}}, {"line": "C 1s", "atom": "C7", "which_is": "C in Ru(EtCp)2, bonded to 2 H and 2 C", "atoms_like_it_with_itself": 2, "bond_lengths_ang": {"H": [1.1, 1.1], "C": [1.5, 1.53]}, "height_over_the_clean_face's_outermost_heavy_atom_ang": 2.8, "binding_energy_eV": {"r²SCAN": 285.16, "RPBE": 285.12, "PBEsol": 285.06}, "shifts": [{"from": "free Ru(EtCp)2's C bonded to 2 H and 2 C", "eV": {"r²SCAN": -0.69, "RPBE": -0.86, "PBEsol": -0.73}, "initial-state_part_in_r²SCAN_eV": 1.38, "final-state_part_in_r²SCAN_eV": -2.07}], "in_r²SCAN": {"bader_charge_without_and_with_the_hole_e": [0.11, -1.06], "species'_gain_of_bader_electrons_with_the_hole": 0.59, "range_of_the_like_atoms'_initial-state_shifts_from_this_one_eV": [0.0, 0.05], "correction_for_the_hole's_images_already_included_eV": -0.03}}, {"line": "C 1s", "atom": "C8", "which_is": "C in Ru(EtCp)2, bonded to 3 H and C", "atoms_like_it_with_itself": 2, "bond_lengths_ang": {"H": [1.09, 1.09, 1.09], "C": [1.52]}, "height_over_the_clean_face's_outermost_heavy_atom_ang": 3.5, "binding_energy_eV": {"r²SCAN": 285.21, "RPBE": 285.19, "PBEsol": 285.09}, "shifts": [{"from": "free Ru(EtCp)2's C bonded to 3 H and C", "eV": {"r²SCAN": -0.48, "RPBE": -0.65, "PBEsol": -0.52}, "initial-state_part_in_r²SCAN_eV": 1.32, "final-state_part_in_r²SCAN_eV": -1.8}], "in_r²SCAN": {"bader_charge_without_and_with_the_hole_e": [0.03, -1.09], "species'_gain_of_bader_electrons_with_the_hole": 0.63, "range_of_the_like_atoms'_initial-state_shifts_from_this_one_eV": [0.0, 0.12], "correction_for_the_hole's_images_already_included_eV": -0.06}}, {"line": "Cu 2p3/2", "atom": "Cu9", "which_is": "surface Cu bonded to 8 Cu, and to C and Ru of the species", "atoms_like_it_with_itself": 1, "bond_lengths_ang": {"Cu": "2.51 to 2.58", "species C": [2.07], "species Ru": [2.57]}, "height_over_the_clean_face's_outermost_heavy_atom_ang": 0.1, "binding_energy_eV": {"r²SCAN": 932.81, "RPBE": 932.82, "PBEsol": 932.83}, "shifts": [{"from": "the substrate's own line", "eV": {"r²SCAN": 0.01, "RPBE": 0.01, "PBEsol": 0.02}, "initial-state_part_in_r²SCAN_eV": 0.14, "final-state_part_in_r²SCAN_eV": -0.13}], "in_r²SCAN": {"bader_charge_without_and_with_the_hole_e": [0.12, 0.61], "correction_for_the_hole's_images_already_included_eV": 0.0}}, {"line": "Cu 2p3/2", "atom": "Cu10", "which_is": "surface Cu bonded to 8 Cu, and to Ru of the species", "atoms_like_it_with_itself": 3, "bond_lengths_ang": {"Cu": "2.49 to 2.55", "species Ru": [2.58]}, "height_over_the_clean_face's_outermost_heavy_atom_ang": 0.0, "binding_energy_eV": {"r²SCAN": 932.5, "RPBE": 932.5, "PBEsol": 932.49}, "shifts": [{"from": "the substrate's own line", "eV": {"r²SCAN": -0.3, "RPBE": -0.31, "PBEsol": -0.32}, "initial-state_part_in_r²SCAN_eV": -0.4, "final-state_part_in_r²SCAN_eV": 0.1}], "in_r²SCAN": {"bader_charge_without_and_with_the_hole_e": [0.05, 0.55], "correction_for_the_hole's_images_already_included_eV": 0.0}}, {"line": "Cu 2p3/2", "atom": "Cu11", "which_is": "surface Cu bonded to 8 Cu, and to C of the species", "atoms_like_it_with_itself": 3, "bond_lengths_ang": {"Cu": "2.50 to 2.61", "species C": [2.2]}, "height_over_the_clean_face's_outermost_heavy_atom_ang": 0.1, "binding_energy_eV": {"r²SCAN": 932.66, "RPBE": 932.65, "PBEsol": 932.65}, "shifts": [{"from": "the substrate's own line", "eV": {"r²SCAN": -0.14, "RPBE": -0.16, "PBEsol": -0.17}, "initial-state_part_in_r²SCAN_eV": -0.34, "final-state_part_in_r²SCAN_eV": 0.2}], "in_r²SCAN": {"bader_charge_without_and_with_the_hole_e": [0.13, 0.61], "range_of_the_like_atoms'_initial-state_shifts_from_this_one_eV": [-0.03, 0.15], "correction_for_the_hole's_images_already_included_eV": 0.0}}], "agreement_of_the_functionals": {"shifts_whose_sign_they_agree_on": 10, "shifts_whose_sign_they_disagree_on": 0, "other_shifts_within_0.1_eV_of_zero_in_one_or_more": 1, "their_mean_span": "0.14 eV, or 25% of the shifts' mean size"}, "clean_face's_top_atoms'_binding_energies_in_r²SCAN_eV": ["Cu bonded to 8 Cu, 0.0 Å deep: 932.43", "Cu bonded to 12 Cu, 1.7 Å deep: 932.76"], "structure": {"about": "In Å, with z along the outward normal. The atoms with lines are numbered, and the rest of the species and the slab's nearest atoms follow.", "cell_ang": [[10.07, 0.0, 0.0], [0.0, 10.07, 0.0], [0.0, 0.0, 21.0]], "atoms": ["Ru1 0.00 0.00 0.00", "C2 -1.79 1.78 0.11", "C3 -3.11 3.69 0.26", "C4 -0.28 -0.52 2.10", "C5 -0.11 -1.74 1.38", "C6 -3.98 2.56 0.37", "C7 -5.40 2.61 0.84", "C8 -2.50 -2.55 1.56", "Cu9 -1.27 1.27 -1.83", "Cu10 1.21 -1.24 -1.91", "Cu11 -3.86 1.24 -1.84", "C -1.04 -2.91 1.36", "C 1.19 -1.67 0.76", "C 1.82 -0.43 1.14", "C 0.91 0.28 1.97", "H -1.16 -0.24 2.66", "H -0.91 -3.45 0.41", "H -0.71 -3.61 2.15", "H -3.13 -3.45 1.58", "H -2.85 -1.92 0.74", "H -2.67 -2.02 2.50", "H 1.67 -2.47 0.21", "H 2.81 -0.12 0.84", "H 1.08 1.25 2.42", "C -3.18 1.39 0.25", "C -5.51 2.39 2.35", "C -1.77 3.23 0.12", "H -3.51 0.39 0.51", "H -5.85 3.57 0.56", "H -5.99 1.84 0.32", "H -4.94 3.15 2.89", "H -5.11 1.41 2.63", "H -6.55 2.45 2.67", "H -3.39 4.71 0.50", "H -0.88 3.81 0.37", "H -1.02 1.32 0.81", "Cu -1.30 3.82 -1.89", "Cu -3.86 3.85 -1.83", "Cu -6.36 1.27 -1.98", "Cu -1.31 -3.74 -1.98", "Cu 2.46 -2.49 -3.67", "Cu -0.04 -2.48 -3.68", "Cu -0.06 0.03 -3.65", "Cu 2.45 0.01 -3.68", "Cu -5.07 0.04 -3.67", "Cu -3.83 -1.26 -1.95", "Cu -1.33 -1.25 -1.87", "Cu 1.24 1.30 -1.86", "Cu -2.56 0.04 -3.65", "Cu -0.07 2.53 -3.66", "Cu -5.06 2.55 -3.64", "Cu 3.76 -1.24 -1.97", "Cu 1.21 -3.79 -1.98", "Cu -2.57 2.53 -3.64", "Cu -6.38 3.82 -1.97", "Cu -3.83 -3.72 -1.96", "Cu -8.85 3.80 -1.96", "Cu 3.73 -3.75 -1.95", "Cu 1.21 -1.24 -5.46"]}, "run_times": ["the ground state of a slab in VASP, in PBEsol and then RPBE and then r²SCAN (97 atoms): 3,713 s on 16 vCPUs (Intel Xeon).", "a core hole of a slab in VASP, in PBEsol and then RPBE and then r²SCAN, 11 runs (97 atoms): 1,743 to 2,959 s each on 16 vCPUs (AMD EPYC, Intel Xeon)."]}